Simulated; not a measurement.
{"material": "amorphous Zn₅₄Ge₃₀Mg₉Ga₇ oxide", "nominal_atomic_percent": {"Ga": 3.0, "Ge": 12.85, "Mg": 3.85, "O": 57.17, "Zn": 23.13}, "how_its_cells_were_made": "The learned potential PET-MAD-S 1.6 cooled 6 melts of about 99 atoms (starting temperature 3000 to 3700 K) at 67 to 82 K/ps, with its pressure corrected to DFT's, to 45% of their starting temperature, and then to 300 K in a few ps. VASP, in r²SCAN+rVV10 without spin, then relaxed each glass's atoms and volume at 0 K. Springs kept the hot anions from pairing. So fast a quench leaves more disorder than a real glass has, and the composition may really crystallise or unmix.", "cell": "Number 1 of 6. One cell's values scatter about the glass's.", "atoms_in_the_cell": {"Ga": 2, "Ge": 13, "Mg": 4, "O": 56, "Zn": 23}, "structure": {"method": "A learned potential's quench, last relaxed in r²SCAN+rVV10 by our DFT code.", "cubic_cell_side_angstrom": 10.693, "positions_angstrom": {"Ga": [[2.91, 9.92, 8.6], [5.63, 0.28, 9.77]], "Ge": [[2.3, 5.01, 2.22], [2.96, 0.57, 0.89], [8.38, 3.28, 6.17], [8.99, 0.01, 5.58], [2.2, 8.38, 2.53], [6.26, 6.29, 7.41], [9.94, 1.45, 10.61], [2.97, 1.15, 6.24], [5.09, 7.43, 3.35], [2.03, 4.32, 7.58], [7.24, 9.53, 3.74], [1.0, 7.33, 7.55], [7.73, 3.37, 1.64]], "Mg": [[0.74, 9.18, 10.5], [7.91, 1.27, 8.18], [1.3, 9.47, 5.33], [10.07, 5.47, 0.82]], "O": [[2.71, 10.29, 2.31], [1.35, 5.8, 8.32], [1.74, 8.04, 0.94], [0.57, 3.35, 7.44], [6.53, 7.98, 4.23], [4.72, 9.87, 8.56], [3.16, 10.3, 5.46], [7.13, 7.39, 8.47], [0.17, 2.87, 10.21], [1.33, 4.99, 0.79], [9.98, 0.84, 4.2], [7.85, 10.09, 7.26], [4.69, 0.88, 0.57], [2.26, 10.47, 10.22], [5.79, 10.16, 2.88], [8.36, 1.94, 0.53], [7.42, 5.9, 6.11], [9.37, 3.97, 1.98], [8.35, 9.77, 2.33], [10.67, 0.17, 0.85], [5.77, 4.84, 8.23], [7.32, 0.3, 4.8], [1.59, 4.05, 3.59], [1.75, 7.55, 5.97], [3.64, 8.41, 3.68], [4.2, 2.36, 6.42], [4.7, 5.98, 4.35], [9.95, 7.43, 7.36], [2.63, 4.89, 6.01], [5.34, 7.22, 1.67], [10.0, 6.43, 4.41], [7.1, 4.78, 2.92], [1.71, 2.0, 5.38], [6.65, 4.1, 0.42], [9.1, 5.28, 9.81], [2.05, 6.54, 3.11], [10.53, 10.23, 6.53], [1.59, 8.63, 8.57], [9.55, 3.87, 5.03], [6.14, 1.76, 8.82], [9.16, 7.1, 1.51], [8.81, 9.0, 4.79], [8.34, 3.48, 7.93], [8.97, 1.62, 6.48], [3.07, 3.65, 8.81], [7.05, 10.08, 10.5], [6.77, 3.24, 5.51], [2.21, 0.72, 7.76], [4.29, 1.97, 3.76], [5.0, 7.42, 6.92], [3.96, 4.51, 1.9], [9.7, 0.81, 8.97], [0.77, 8.99, 3.48], [6.62, 2.18, 2.38], [2.56, 2.22, 1.21], [9.65, 8.63, 9.86]], "Zn": [[4.54, 2.61, 1.91], [3.6, 6.75, 5.79], [7.31, 4.37, 9.37], [6.16, 1.82, 4.32], [2.02, 3.42, 10.48], [0.18, 2.58, 4.35], [10.08, 4.01, 8.8], [6.26, 9.03, 7.65], [8.94, 7.01, 9.09], [5.72, 5.42, 1.45], [4.89, 3.04, 8.1], [1.1, 5.77, 4.72], [3.14, 3.3, 4.66], [9.89, 7.85, 3.06], [8.29, 8.67, 0.61], [9.49, 9.56, 8.19], [8.8, 7.25, 5.75], [4.09, 10.58, 3.71], [0.3, 1.37, 7.46], [10.23, 10.55, 2.65], [8.94, 5.1, 3.53], [6.3, 4.96, 4.67], [6.91, 0.43, 1.47]]}}, "density": {"method": "The volume that VASP's r²SCAN+rVV10 gave after the learned potential's quench.", "known_error": "It was 4% from the measured density (root mean square) in 45 oxide glasses and dense films.", "g_per_cm3": 4.86}, "thermal_conductivity": {"method": "Calculated by the harmonic theory of Allen and Feldman, in r²SCAN+rVV10 without spin, by our plane-wave PAW DFT code. That relaxed the cell's atoms again at its volume, to 0.003 eV/Å, and found its force constants by perturbation theory, at 500 eV and Γ. They were interpolated to 4×4×4 wavevectors, with the long-ranged forces of the Born charges. A mode's diffusivity sums its couplings to the others by the heat flux, and we gave that sum's delta function a Gaussian's standard deviation of 1 meV, which is four spacings of the lower half of the modes. The modes have Bose–Einstein statistics, and the structure is frozen at every temperature. Anharmonicity, the long free paths of sound waves, any electrons' heat and a film's interfaces are left out.", "known_error": "It usually reads low, and it failed its check on films. For about 55 bulk oxide glasses at room temperature, it gave a median 0.8 of the measured value, and 0.65 to 1.1 for eight in ten. About a quarter of those were measured as diffusivities, which we multiplied by our own heat capacities. For 19 oxide and nitride films the median was 0.8 too, but that range was 0.5 to 1.6, and it predicted the changes between one laboratory's films no better than assuming none. In–Zn and In–Ga–Zn oxides read 0.45 to 0.75, and no oxide of Hf or Zr could be checked. Other temperatures are nearly unchecked, and the cold values can be much lower still, as Si₃N₄'s was at 100 K.", "at_300_k_w_per_m_k": 0.743, "along_x_y_and_z_at_300_k_w_per_m_k": [0.706, 0.811, 0.713], "by_temperature_w_per_m_k": {"100 K": 0.447, "150 K": 0.573, "200 K": 0.652, "250 K": 0.706, "300 K": 0.743, "400 K": 0.788, "500 K": 0.814, "600 K": 0.829}}, "dielectric_response": {"method": "Perturbation theory in r²SCAN+rVV10 by our DFT code, on a shifted 2×2×2 mesh, with the ions' part from the harmonic modes at Γ. One soft mode can dominate that part in a cell.", "known_error": "These weren't themselves checked against measurements. In 356 oxide cells both constants were a median 2% above those of a method in VASP, whose static constant erred by about 25% against measured oxides. That one was 1.6 to 1.8 times too high for five of nine films with much La or Zr, and only 0.4 to 0.6 of the four highest measured constants, those of Nb₂O₅, SrTa₂O₆, LaLuO₃ and a bismuth borate.", "electronic_dielectric_constant": 3.49, "static_dielectric_constant": 10.6, "mean_born_charges_e": {"Ga": 2.85, "Ge": 3.32, "Mg": 2.09, "O": -1.9, "Zn": 2.13}}, "run_times": ["r²SCAN+rVV10 relaxation, perturbation theory with a field and Allen–Feldman sums in our DFT code (98 atoms): 556 s on 16 vCPUs (AMD EPYC)."]}